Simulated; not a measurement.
{"formula": "Ca3HfZr2As6", "space_group": "C2/m", "property": "optical response and colour of a metal", "method": {"name": "r²SCAN", "program": "dft", "known_error": "In our tests on 21 metals, its reflectance near 633 nm missed the measured one by 4 percentage points in the median, but by 19 to 28 in copper, TiN and AuAl₂, and in an earlier test by 38 in VN."}, "notes": ["The spectrum is that of independent particles, without local fields or spin–orbit coupling. The free electrons' damping isn't calculated, but taken as 0.1 eV. The transitions between bands are smeared by 0.1 eV, and their lifetimes, which would smooth peaks and dips, are left out.", "A reflectance is a flat surface's at normal incidence, and the colour is that of its mirror reflection in daylight. They and ε are means over polarisations. The film is free-standing and has that mean ε, and the sunlight is AM1.5G. The sphere is far smaller than the wavelength, and a value for a range is a mean over photon energy. The dip is the lowest clear local minimum from 390 to 750 nm, and its place is only rough.", "The lowest plasmon is taken as the first energy at which ε₁ rises through zero with an ε₂ under 2, or under 5 if that zero is sharp. The strongest peak of energy loss can lie far higher. Over 8 eV ε₁ often grazes zero, so the plasmon can be many eV wide, and another zero could have counted. Its energy hasn't been tested against measurement."], "structure": {"cell": {"a": 6.85, "b": 11.873, "c": 7.157, "beta": 108.63}, "sites": [["Ca", "2a", 0, 0, 0], ["Ca", "4g", 0, 0.3325, 0], ["Hf", "2d", 0, 0.5, 0.5], ["Zr", "4h", 0, 0.1665, 0.5], ["As", "4i", 0.2442, 0, 0.7257], ["As", "8j", 0.2407, 0.3344, 0.7254]], "relaxed_in": "r²SCAN", "starting_structure": "a calculated one from the Alexandria database"}, "values": {"unscreened_plasma_energy_of_free_electrons_eV": 2.1, "least_unscreened_plasma_energy_over_polarisations_eV": 1.8, "polarisation_of_plasmon_and_onset": "in the direction in which the crystal conducts best", "lowest_plasmon_eV": 16.67, "interband_onset_eV": null, "reflectance_percent": {"450 nm": 27, "550 nm": 41, "633 nm": 47, "650 nm": 47}, "permittivity_at_633_nm": {"ε1": 1.6, "ε2": 16}, "dip_in_reflectance": {"wavelength_nm": 450, "reflectance_percent": 27}, "interband_ε2": {"0.5 eV": 1.6, "0.75 eV": 0.38, "1 eV": 6.5, "1.25 eV": 22, "1.5 eV": 21, "2 eV": 15, "3 eV": 6.4, "5 eV": 11}, "colour_CIELAB": {"L*": 70, "a*": 5, "b*": 17, "C*": 18}, "sunlight_absorbed_by_an_opaque_piece_percent": 58, "daylight_through_a_10_nm_film_percent": 44, "width_of_hyperbolic_range_eV": 0.0, "absorption_of_a_small_sphere_in_water_um2_per_um3": {"400 to 700 nm": 16, "700 to 1350 nm": 4.0}, "mean_interband_ε2_from_800_to_2500_nm": 11}, "ground_state": {"method": "r²SCAN", "program": "dft", "energy_above_hull_meV_per_atom": 0, "magnetic_order": "none"}, "notes_on_the_results": {"notes": ["The free electrons' plasma energy is 2.10 eV (2.2 along a, 2.2 along b and 1.8 perpendicular to the ab plane). The plasmon is given for light polarised in the direction in which the crystal conducts best. That polarisation's ε₁ first rises through zero at 0.52 eV, but with an ε₂ of 5.2 that is too damped to count as a plasmon. The lowest zero that is sharp, or has little loss, is the plasmon at 16.67 eV.", "Up to 8 eV, the mean ε₂ of the transitions between bands has local peaks of 22 at 1.4 eV and 11 at 4.4 eV. For light polarised in the direction in which the crystal conducts best, the ε₂ of the transitions between bands is already over 1 at 0.3 eV, the lowest energy that is looked at, so no onset is given. But it falls under 1 higher up. Counting only energies below 5 eV, it stays there longest from 0.62 eV, and that stretch ends at 0.85 eV. A clear window, in which it stays under 1 just above the plasmon, is looked for only where the plasmon lies under 5 eV.", "At 633 nm, by axis, ε is −1.2 + 19i along a, −0.84 + 19i along b and 6.8 + 8.7i perpendicular to the ab plane. Depending on the polarisation, the reflectance runs from 34 to 54%, a contrast of 21 points by the unrounded values.", "Between 0.5 and 5 eV, a small sphere of it in water absorbs with its most prominent peak at 2.34 eV, where its cross-section for each volume is 23 μm² per μm³ and ε is −0.61 + 7.3i for the polarisation that absorbs most. By 5 eV that cross-section has risen further, to 39. The sphere's plasmon needs ε₁ near −3.5 and a small ε₂.", "From 1.93 eV to 2.37 eV, ε₁ is negative for one polarisation and positive for another, and that is the widest of several such stretches. But to count as hyperbolic it has to be larger in size than ε₂ in both, and no such range is 0.05 eV wide. Within that stretch it comes nearest at 2.16 eV, where ε is −3.9 + 11i along b and 6.7 + 7.4i perpendicular to the ab plane."]}, "run_times": {"this_property": ["r²SCAN single point with independent-particle optics (12 atoms, 240 k-points, 120-point k-mesh for the optics, 194 bands, k·p interpolation between the k-points): 63 s on 16 vCPUs (AMD EPYC)."]}}